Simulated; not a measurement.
{"formula": "Zr10Al3Sb3", "space_group": "P-62m", "property": "orbital make-up of the electronic states", "method": {"name": "r²SCAN, with Löwdin's projections of the states", "program": "our DFT code", "known_error": "In our tests on 61 crystals, our DFT code and VASP agreed within 0.05 eV on a centre and 1 point on a share nine times in ten, but another choice of orbitals often changes a share by 10 to 60% of itself, and typically moves a centre by 0.1 eV, or by 0.3 for an early metal's d and 0.7 for a metal's p."}, "notes": ["Our DFT code projects the states on free atoms' orbitals, made orthogonal by Löwdin's method, and our own script averages over energy, so counts and shares are approximate.", "A shell's centre is the mean energy of the middle 80% of its filled states, over all its element's atoms, and its marks are the means around their 10% and 90% points. Its count includes its share of the bonds, so a formally empty shell has one too.", "Energies are from the Fermi level, and states are counted down to −17 eV. A shell may have gaps between its marks, so its centre is a mean and needn't be a level. Weight in a distant band can pull a mark far out, and the centre too.", "Densities of states are of both spins, and are converged to about 5%, except beside narrow peaks and in dips. Those at the Fermi level are averaged over about 0.1 eV, so beside a steep edge they take in its tail.", "The rest of the states lies in shells that aren't named, such as most elements' outer s, or in no orbital, as between the atoms. Most metals' empty p shells aren't projected on, so their neighbours' counts and shares take in part of that weight.", "These states are calculated without spin–orbit coupling, which would split Sb 5p."], "structure": {"cell": {"a": 8.374, "c": 5.714}, "sites": [["Zr", "3f", 0.2498, 0, 0], ["Zr", "3g", 0.7547, 0, 0.5], ["Zr", "4h", "1/3", "2/3", 0.2432], ["Al", "3f", 0.611, 0, 0], ["Sb", "3g", 0.3961, 0, 0.5]], "relaxed_in": "r²SCAN", "starting_structure": "a calculated one from the Materials Project"}, "values": {"filled_shells": {"Zr 4d": {"electrons_per_atom": 3.1, "centre_eV": -1.68, "lower_mark_eV": -4.6, "upper_mark_eV": -0.4}, "Al 3p": {"electrons_per_atom": 2.5, "centre_eV": -1.9, "lower_mark_eV": -4.8, "upper_mark_eV": -0.7}, "Sb 5s": {"electrons_per_atom": 1.4, "centre_eV": -10.41, "lower_mark_eV": -10.8, "upper_mark_eV": -8.0}, "Sb 5p": {"electrons_per_atom": 3.5, "centre_eV": -3.73, "lower_mark_eV": -5.4, "upper_mark_eV": -1.7}}, "states_at_the_fermi_level_per_eV_per_atom": 0.46, "mean_states_per_eV_per_atom_in_ranges_from_the_fermi_level": {"−1.5 to 0 eV": 0.96, "−0.3 to 0 eV": 0.51, "0 to 0.3 eV": 0.52, "0 to 1.5 eV": 0.68}, "shares_at_the_fermi_level_percent": {"Zr 4d": 87, "Al 3p": 4, "Sb 5p": 3, "the rest": 6}, "states_at_the_fermi_level_per_eV_per_atom_of_its_element": {"Zr 4d": 0.63, "Al 3p": 0.11, "Sb 5s": 0.004, "Sb 5p": 0.063}}, "ground_state": {"method": "r²SCAN", "program": "our DFT code", "energy_above_hull_meV_per_atom": 29, "magnetic_order": "none"}, "notes_on_the_results": {"notes": ["Within 1.5 eV of the Fermi level the density of states, per eV and atom and averaged over about 0.1 eV, is highest (1.42) at −0.75 eV. It stays above half of that from −2.12 to −0.53 eV, which reaches beyond those 1.5 eV. Within 1.5 eV of the Fermi level it is lowest (0.39) at +1.05 eV.", "The remaining notes are on the crystal's structure and ground state.", "An estimate puts this formula's other structure higher. It rests on a stored DFT result in our DFT code's r²SCAN+rVV10, shifted by a fit to the scale of our DFT code's r²SCAN. Only the shift depends on a structure that a learned potential relaxed."]}, "run_times": {"this_property": ["Our DFT code, r²SCAN single point with density of states (16 atoms, 150 k-points, 972-point k-mesh for the density of states): 52 s on 16 vCPUs (Intel Xeon)."]}}